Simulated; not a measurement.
{"formula": "LiCePO", "space_group": "P4/nmm", "property": "Bader charges", "method": {"name": "r²SCAN, with Bader's analysis of the density", "program": "our DFT code", "known_error": "In our tests on over 100 crystals, our DFT code's and VASP's mean charges of an element differed by 0.01 e in the median, and by about 0.3 e at most, in perchlorates, where our DFT code's match a calculation with all the electrons."}, "notes": ["A Bader charge is not an oxidation state: in a salt it's usually smaller, and in an alloy it also counts how the atoms share the space.", "Our own script averages the atoms' charges, and gives any maximum of the density on a bond between two like atoms of a non-metal or metalloid to those atoms."], "caution": "The crystal's structure or ground state is in some doubt; see the notes after the results.", "structure": {"origin_choice": 2, "cell": {"a": 3.855, "c": 8.682}, "sites": [["Li", "2a", 0.75, 0.25, 0], ["Ce", "2c", 0.25, 0.25, 0.352], ["P", "2c", 0.25, 0.25, 0.8141], ["O", "2b", 0.75, 0.25, 0.5]], "relaxed_in": "r²SCAN", "starting_structure": "a calculated one, made by putting other elements into a structure from the Materials Project or the Crystallography Open Database and relaxing it with the learned potential PET-OMat"}, "values": {"mean_charges_e": {"Li": 0.85, "Ce": 2.09, "P": -1.72, "O": -1.22}, "mean_basin_volumes_Å3": {"Li": 3.4, "Ce": 17.3, "P": 32.6, "O": 11.3}}, "ground_state": {"method": "r²SCAN", "program": "our DFT code", "energy_above_hull_meV_per_atom": 38, "magnetic_order": "none"}, "notes_on_the_results": {"notes": ["The remaining notes are on the crystal's structure and ground state.", "In r²SCAN, a gap as narrow as this crystal's is often half the real one, or less."]}, "run_times": {"this_property": ["Our DFT code, r²SCAN single point with Bader charges (8 atoms, 294 k-points): 37 s on 4 vCPUs (Intel Xeon)."]}}